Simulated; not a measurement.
{"material": "amorphous Ti₁O₁.₂₂N₀.₅₂ on Ge", "family": "amorphous insulators on silicon, germanium and other cubic channels", "design": {"channel": "Ge", "host": "Ti", "guest": null, "share": 0.5, "nitrogen": 0.3}, "what": "one periodic stack of amorphous Ti₁O₁.₂₂N₀.₅₂ and Ge(001), with two interfaces", "formula": "Ti49Ge88N30O69", "method": "A stack is periodic, with two abrupt interfaces on Ge(001), and has no native oxide, interlayer, hydrogen or fixed charge. The insulator has just enough extra anions to take the electrons of the faces' cut bonds. The insulator was melted and quenched between the faces by the learned potential PET-MAD, with every mass set to 25 u, under restraints that keep the channel whole, its back bonds free of anions, the anions apart and the film unpolarised. Then r²SCAN relaxed it for up to about eight steps at one k-point, with the channel's inner planes held, and lined up the two sides by the potentials at their atoms. The insulator's edges are medians over 6 cells of the glass alone, which PET-MAD quenched and r²SCAN relaxed. They are from PBE0 with 1/ε∞ of exact exchange, in one snapshot of PET-MAD's zero-point and 300 K vibrations. The channel's edges are HSE06's at r²SCAN's lattice, with the valence edge raised as spin–orbit coupling raises r²SCAN's. The code is our DFT code, but for the channel's lattice and spin–orbit shift and the glass's ε∞, which are VASP's.", "check_against_measurements": {"summary": "This method failed its check, against internal photoemission from one group on 12 channels and photoemission from seven groups on silicon. Between channels, a change in the insulator's conduction edge over the channel's valence edge was 0.68 eV off (root mean square), where 0.5 was allowed and predicting no change gives 0.70. A change of insulator was 0.69 eV off for electrons, against 0.64, and 0.87 for holes, against 0.92. Without silica, both were about twice as far off as predicting no change. Against internal photoemission, the conduction edges of insulators other than silica lay 0.5 eV too low on silicon, on average, and 0.5 eV too high on germanium. Barriers for holes were 0.7 eV too high on average, and Al₂O₃'s and HfO₂'s on silicon 0.9 to 2.3 eV too high. Nine of the alloy channels weren't compared, SiGe among them. The channel's gap, which the barrier for electrons subtracts, is unchecked, as are the density, the permittivity and the bonds.", "properties": {}}, "caveats": ["The potential feels no long-range field, and it sets where the ions near the interface end up, and so the interface's dipole. Melting eight pairs again in r²SCAN moved their mean barriers by up to 0.7 eV, and the standard errors leave that out.", "A stack has a gap if r²SCAN gives it over 0.3 eV at its one k-point. The others are averaged in, and the mean is unsound if they are the majority.", "By our own rule, a cell is partly crystallised if its cations' strongest Bragg peak is over half a perfect crystal's. Glassy ones have 0.15 to 0.4 of it, and some lie between.", "The hybrid's gaps of these glasses can miss those of real films by about 2 eV either way. Silica's is 9.9 eV against a measured 8.9 (Afanas'ev and Stesmans, 2000)."], "this_stack": {"electron_barrier_ev": 0.465, "hole_barrier_ev": 2.003, "r2scan_gap_at_one_k_point_ev": 0.767}, "mean_of_all_stacks": {"electron_barrier_ev": 0.799, "hole_barrier_ev": 1.669, "percent_with_a_gap": 90.0}, "partly_crystallised": false, "strongest_bragg_peak_of_the_cations": 0.193, "mean_atom_of_the_channel_faces": {"bonds_to_insulator_anions": 2.0, "bonds_to_insulator_cations": 0.125, "bonds_along_the_face": 0.125, "share_with_under_four_bonds": 0.062}, "largest_force_left_ev_angstrom": 0.55, "quench_ps": 14.1, "structure_from_learned_potential": {"lattice_angstrom": [[11.361, 0.0, 0.0], [0.0, 11.361, 0.0], [0.0, 0.0, 30.222]], "sites_fractional": [["Ge", 0.0335, 0.02, 0.4715], ["Ge", 0.2437, 0.2425, 0.4699], ["Ge", 0.0279, 0.5289, 0.4676], ["Ge", 0.2303, 0.75, 0.4647], ["Ge", 0.5292, 0.0312, 0.4968], ["Ge", 0.7401, 0.2502, 0.4719], ["Ge", 0.521, 0.5501, 0.4723], ["Ge", 0.7265, 0.7543, 0.4645], ["Ge", 0.1307, 0.3792, 0.4224], ["Ge", 0.3927, 0.1188, 0.4296], ["Ge", 0.1249, 0.8851, 0.417], ["Ge", 0.3792, 0.6412, 0.4214], ["Ge", 0.621, 0.3881, 0.4267], ["Ge", 0.879, 0.1284, 0.427], ["Ge", 0.6075, 0.8991, 0.4248], ["Ge", 0.8749, 0.634, 0.4238], ["Ge", 0.0014, 0.2526, 0.3775], ["Ge", 0.2608, 0.0094, 0.3765], ["Ge", 0.9987, 0.7533, 0.3751], ["Ge", 0.2565, 0.5048, 0.3767], ["Ge", 0.5001, 0.2538, 0.3791], ["Ge", 0.7526, 0.0026, 0.3784], ["Ge", 0.5057, 0.7605, 0.3751], ["Ge", 0.7527, 0.5027, 0.3778], ["Ge", 0.125, 0.125, 0.3289], ["Ge", 0.375, 0.375, 0.3289], ["Ge", 0.125, 0.625, 0.3289], ["Ge", 0.375, 0.875, 0.3289], ["Ge", 0.625, 0.125, 0.3289], ["Ge", 0.875, 0.375, 0.3289], ["Ge", 0.625, 0.625, 0.3289], ["Ge", 0.875, 0.875, 0.3289], ["Ge", 0.0, 0.0, 0.2819], ["Ge", 0.25, 0.25, 0.2819], ["Ge", 0.0, 0.5, 0.2819], ["Ge", 0.25, 0.75, 0.2819], ["Ge", 0.5, 0.0, 0.2819], ["Ge", 0.75, 0.25, 0.2819], ["Ge", 0.5, 0.5, 0.2819], ["Ge", 0.75, 0.75, 0.2819], ["Ge", 0.125, 0.375, 0.2349], ["Ge", 0.375, 0.125, 0.2349], ["Ge", 0.125, 0.875, 0.2349], ["Ge", 0.375, 0.625, 0.2349], ["Ge", 0.625, 0.375, 0.2349], ["Ge", 0.875, 0.125, 0.2349], ["Ge", 0.625, 0.875, 0.2349], ["Ge", 0.875, 0.625, 0.2349], ["Ge", 0.0, 0.25, 0.188], ["Ge", 0.25, 0.0, 0.188], ["Ge", 0.0, 0.75, 0.188], ["Ge", 0.25, 0.5, 0.188], ["Ge", 0.5, 0.25, 0.188], ["Ge", 0.75, 0.0, 0.188], ["Ge", 0.5, 0.75, 0.188], ["Ge", 0.75, 0.5, 0.188], ["Ge", 0.125, 0.125, 0.141], ["Ge", 0.375, 0.375, 0.141], ["Ge", 0.125, 0.625, 0.141], ["Ge", 0.375, 0.875, 0.141], ["Ge", 0.625, 0.125, 0.141], ["Ge", 0.875, 0.375, 0.141], ["Ge", 0.625, 0.625, 0.141], ["Ge", 0.875, 0.875, 0.141], ["Ge", 0.0068, 0.0015, 0.0926], ["Ge", 0.2379, 0.2565, 0.0929], ["Ge", 0.9992, 0.5036, 0.0906], ["Ge", 0.2557, 0.7407, 0.0933], ["Ge", 0.4991, 0.0028, 0.093], ["Ge", 0.7576, 0.2402, 0.0936], ["Ge", 0.5044, 0.4944, 0.0947], ["Ge", 0.7488, 0.7479, 0.0948], ["Ge", 0.1406, 0.3989, 0.0416], ["Ge", 0.3563, 0.1205, 0.0484], ["Ge", 0.1282, 0.864, 0.0477], ["Ge", 0.3993, 0.6281, 0.0451], ["Ge", 0.6119, 0.3489, 0.051], ["Ge", 0.8854, 0.1257, 0.0418], ["Ge", 0.619, 0.8646, 0.0478], ["Ge", 0.8637, 0.629, 0.0423], ["Ge", 0.9804, 0.2975, 0.9983], ["Ge", 0.2838, 0.955, 0.0009], ["Ge", 0.9602, 0.7978, 0.0009], ["Ge", 0.3358, 0.4884, 0.984], ["Ge", 0.4768, 0.2402, 0.9991], ["Ge", 0.7893, 0.9528, 0.006], ["Ge", 0.4747, 0.7267, 0.973], ["Ge", 0.7246, 0.4776, 0.0036], ["N", 0.1984, 0.4989, 0.5758], ["Ti", 0.1831, 0.6672, 0.73], ["Ti", 0.5761, 0.5403, 0.8008], ["O", 0.8006, 0.7734, 0.7537], ["Ti", 0.1064, 0.6082, 0.5518], ["O", 0.7526, 0.7161, 0.5908], ["N", 0.017, 0.3029, 0.9396], ["O", 0.4935, 0.4248, 0.7698], ["Ti", 0.5368, 0.3531, 0.7114], ["O", 0.9804, 0.7483, 0.6476], ["O", 0.7115, 0.538, 0.7709], ["O", 0.5706, 0.2889, 0.6497], ["N", 0.9223, 0.9243, 0.8004], ["O", 0.2004, 0.9832, 0.9522], ["Ti", 0.0185, 0.5314, 0.8193], ["Ti", 0.8281, 0.7867, 0.8155], ["O", 0.9759, 0.5432, 0.9361], ["O", 0.4154, 0.5276, 0.6187], ["Ti", 0.1813, 0.913, 0.5517], ["O", 0.3888, 0.4038, 0.6967], ["O", 0.0799, 0.2066, 0.7444], ["O", 0.7424, 0.1112, 0.6684], ["Ti", 0.2595, 0.0466, 0.6292], ["O", 0.0591, 0.7986, 0.8617], ["O", 0.1872, 0.7469, 0.5765], ["O", 0.7175, 0.0415, 0.8573], ["O", 0.2319, 0.9413, 0.8601], ["O", 0.4175, 0.1002, 0.6554], ["Ti", 0.6022, 0.9709, 0.815], ["O", 0.1304, 0.1382, 0.4891], ["Ti", 0.7463, 0.0965, 0.6078], ["O", 0.1392, 0.9959, 0.7773], ["O", 0.5338, 0.1173, 0.97], ["O", 0.5507, 0.3136, 0.8834], ["N", 0.5996, 0.0958, 0.5846], ["O", 0.8468, 0.3866, 0.984], ["O", 0.1363, 0.5717, 0.8682], ["Ti", 0.488, 0.8269, 0.6358], ["Ti", 0.7344, 0.5026, 0.712], ["Ti", 0.82, 0.9537, 0.7458], ["N", 0.9746, 0.202, 0.8301], ["O", 0.3717, 0.4578, 0.8763], ["Ti", 0.5197, 0.0318, 0.7061], ["O", 0.9787, 0.1263, 0.6616], ["Ti", 0.082, 0.8541, 0.8054], ["Ti", 0.842, 0.4409, 0.9174], ["N", 0.2591, 0.0577, 0.5662], ["Ti", 0.9293, 0.7381, 0.7104], ["N", 0.8541, 0.9651, 0.5972], ["O", 0.9853, 0.4849, 0.5224], ["N", 0.6498, 0.0043, 0.7566], ["N", 0.7299, 0.983, 0.951], ["N", 0.8586, 0.1211, 0.7486], ["Ti", 0.1751, 0.2078, 0.563], ["N", 0.9407, 0.4329, 0.7763], ["Ti", 0.1975, 0.7932, 0.636], ["Ti", 0.8787, 0.6429, 0.618], ["O", 0.9618, 0.7069, 0.5652], ["N", 0.0108, 0.7939, 0.9439], ["N", 0.9448, 0.4344, 0.8635], ["O", 0.5204, 0.757, 0.5822], ["O", 0.7991, 0.3201, 0.5192], ["O", 0.2136, 0.495, 0.945], ["Ti", 0.2891, 0.6094, 0.8954], ["Ti", 0.9666, 0.9638, 0.6439], ["O", 0.5216, 0.106, 0.8308], ["O", 0.4805, 0.7131, 0.6772], ["Ti", 0.375, 0.022, 0.8593], ["Ti", 0.1135, 0.2191, 0.6801], ["O", 0.4454, 0.9029, 0.8154], ["O", 0.4744, 0.9683, 0.9003], ["O", 0.6641, 0.81, 0.8307], ["N", 0.5901, 0.5001, 0.6822], ["Ti", 0.5488, 0.4364, 0.6199], ["O", 0.7944, 0.6017, 0.9059], ["O", 0.8236, 0.6176, 0.6818], ["O", 0.2475, 0.7506, 0.9228], ["O", 0.3579, 0.6816, 0.8475], ["N", 0.822, 0.8083, 0.8847], ["O", 0.156, 0.5184, 0.774], ["O", 0.955, 0.0502, 0.9078], ["Ti", 0.0436, 0.4389, 0.728], ["Ti", 0.6569, 0.2104, 0.8583], ["Ti", 0.5164, 0.4472, 0.9143], ["O", 0.8171, 0.2582, 0.611], ["Ti", 0.4922, 0.1871, 0.6116], ["O", 0.3336, 0.5935, 0.7403], ["N", 0.7389, 0.3316, 0.7126], ["Ti", 0.5539, 0.9622, 0.9513], ["O", 0.3315, 0.1661, 0.8762], ["O", 0.018, 0.2595, 0.5608], ["O", 0.794, 0.842, 0.5067], ["Ti", 0.398, 0.5791, 0.6777], ["N", 0.6345, 0.6494, 0.4962], ["O", 0.1613, 0.8236, 0.7007], ["N", 0.0294, 0.9361, 0.5235], ["N", 0.8011, 0.2761, 0.8883], ["N", 0.9156, 0.9039, 0.7003], ["Ti", 0.2337, 0.9473, 0.7298], ["O", 0.9819, 0.3418, 0.6817], ["O", 0.5822, 0.9309, 0.6664], ["O", 0.0373, 0.736, 0.7644], ["N", 0.4187, 0.5938, 0.9433], ["O", 0.4534, 0.3293, 0.5828], ["Ti", 0.6739, 0.7101, 0.8893], ["O", 0.1882, 0.368, 0.7119], ["Ti", 0.7073, 0.1894, 0.7517], ["O", 0.6424, 0.1411, 0.4908], ["O", 0.0451, 0.5912, 0.7058], ["N", 0.4307, 0.3649, 0.9649], ["Ti", 0.8459, 0.2433, 0.6712], ["O", 0.162, 0.3323, 0.8705], ["Ti", 0.1538, 0.8717, 0.9112], ["O", 0.5435, 0.1915, 0.728], ["N", 0.5975, 0.7725, 0.938], ["N", 0.1973, 0.2149, 0.6259], ["Ti", 0.8696, 0.3269, 0.8206], ["O", 0.5189, 0.6755, 0.7794], ["O", 0.244, 0.7929, 0.775], ["Ti", 0.3098, 0.3143, 0.8554], ["O", 0.9101, 0.6506, 0.8301], ["O", 0.2465, 0.644, 0.6685], ["Ti", 0.0049, 0.1115, 0.7799], ["N", 0.1166, 0.9387, 0.6184], ["O", 0.6461, 0.5048, 0.5816], ["Ti", 0.9062, 0.3656, 0.561], ["Ti", 0.0897, 0.441, 0.91], ["N", 0.4242, 0.8811, 0.9859], ["O", 0.2739, 0.8549, 0.5053], ["O", 0.5932, 0.5664, 0.863], ["Ti", 0.3364, 0.4376, 0.5567], ["N", 0.2702, 0.3045, 0.5245], ["N", 0.1382, 0.6348, 0.4894], ["Ti", 0.9467, 0.6953, 0.8999], ["Ti", 0.816, 0.9705, 0.8993], ["Ti", 0.9569, 0.2056, 0.8927], ["O", 0.1958, 0.0661, 0.6931], ["O", 0.4363, 0.524, 0.5204], ["Ti", 0.3929, 0.7571, 0.7989], ["N", 0.7067, 0.2724, 0.8054], ["O", 0.3011, 0.3174, 0.7952], ["O", 0.9084, 0.4933, 0.6032], ["N", 0.334, 0.8803, 0.6342], ["Ti", 0.628, 0.6563, 0.5608], ["Ti", 0.8989, 0.8551, 0.5511], ["O", 0.6655, 0.4634, 0.9473], ["O", 0.395, 0.9608, 0.7313], ["Ti", 0.2994, 0.4254, 0.7521]]}, "structure_after_r2scan": {"lattice_angstrom": [[11.361, 0.0, 0.0], [0.0, 11.361, 0.0], [0.0, 0.0, 30.222]], "sites_fractional": [["Ge", 0.0293, 0.0089, 0.4698], ["Ge", 0.2466, 0.222, 0.4672], ["Ge", 0.0274, 0.5271, 0.4669], ["Ge", 0.2296, 0.7436, 0.4638], ["Ge", 0.5606, 0.0368, 0.5249], ["Ge", 0.7366, 0.2438, 0.4707], ["Ge", 0.5197, 0.5493, 0.4728], ["Ge", 0.7072, 0.7616, 0.4671], ["Ge", 0.1319, 0.3727, 0.4214], ["Ge", 0.3995, 0.1009, 0.4244], ["Ge", 0.124, 0.8781, 0.4166], ["Ge", 0.3804, 0.6386, 0.4215], ["Ge", 0.6208, 0.3864, 0.4275], ["Ge", 0.8778, 0.1245, 0.4273], ["Ge", 0.5943, 0.9062, 0.4214], ["Ge", 0.8657, 0.6361, 0.4249], ["Ge", 0.9996, 0.2486, 0.377], ["Ge", 0.2563, 0.0038, 0.3748], ["Ge", 0.9946, 0.7501, 0.3751], ["Ge", 0.2562, 0.5032, 0.3766], ["Ge", 0.4998, 0.2515, 0.3784], ["Ge", 0.7504, 0.0017, 0.3776], ["Ge", 0.5037, 0.758, 0.3739], ["Ge", 0.75, 0.5014, 0.3776], ["Ge", 0.125, 0.125, 0.3289], ["Ge", 0.375, 0.375, 0.3289], ["Ge", 0.125, 0.625, 0.3289], ["Ge", 0.375, 0.875, 0.3289], ["Ge", 0.625, 0.125, 0.3289], ["Ge", 0.875, 0.375, 0.3289], ["Ge", 0.625, 0.625, 0.3289], ["Ge", 0.875, 0.875, 0.3289], ["Ge", 0.0, 0.0, 0.2819], ["Ge", 0.25, 0.25, 0.2819], ["Ge", 0.0, 0.5, 0.2819], ["Ge", 0.25, 0.75, 0.2819], ["Ge", 0.5, 0.0, 0.2819], ["Ge", 0.75, 0.25, 0.2819], ["Ge", 0.5, 0.5, 0.2819], ["Ge", 0.75, 0.75, 0.2819], ["Ge", 0.125, 0.375, 0.2349], ["Ge", 0.375, 0.125, 0.2349], ["Ge", 0.125, 0.875, 0.2349], ["Ge", 0.375, 0.625, 0.2349], ["Ge", 0.625, 0.375, 0.2349], ["Ge", 0.875, 0.125, 0.2349], ["Ge", 0.625, 0.875, 0.2349], ["Ge", 0.875, 0.625, 0.2349], ["Ge", 0.0, 0.25, 0.188], ["Ge", 0.25, 0.0, 0.188], ["Ge", 0.0, 0.75, 0.188], ["Ge", 0.25, 0.5, 0.188], ["Ge", 0.5, 0.25, 0.188], ["Ge", 0.75, 0.0, 0.188], ["Ge", 0.5, 0.75, 0.188], ["Ge", 0.75, 0.5, 0.188], ["Ge", 0.125, 0.125, 0.141], ["Ge", 0.375, 0.375, 0.141], ["Ge", 0.125, 0.625, 0.141], ["Ge", 0.375, 0.875, 0.141], ["Ge", 0.625, 0.125, 0.141], ["Ge", 0.875, 0.375, 0.141], ["Ge", 0.625, 0.625, 0.141], ["Ge", 0.875, 0.875, 0.141], ["Ge", 0.0105, 0.9997, 0.0934], ["Ge", 0.2355, 0.2583, 0.0934], ["Ge", 0.9968, 0.5038, 0.0911], ["Ge", 0.2593, 0.7361, 0.093], ["Ge", 0.4917, 0.0118, 0.0953], ["Ge", 0.7613, 0.239, 0.0948], ["Ge", 0.5073, 0.4896, 0.0961], ["Ge", 0.737, 0.75, 0.0909], ["Ge", 0.1438, 0.4037, 0.0427], ["Ge", 0.357, 0.1251, 0.0481], ["Ge", 0.1365, 0.8646, 0.0486], ["Ge", 0.4033, 0.6166, 0.0447], ["Ge", 0.6191, 0.3486, 0.0523], ["Ge", 0.8877, 0.1234, 0.0436], ["Ge", 0.604, 0.8898, 0.0445], ["Ge", 0.8635, 0.6304, 0.0414], ["Ge", 0.9856, 0.2952, 0.0035], ["Ge", 0.3084, 0.9459, 0.0049], ["Ge", 0.9695, 0.7957, 0.0033], ["Ge", 0.3547, 0.4792, 0.9833], ["Ge", 0.4935, 0.2307, 0.002], ["Ge", 0.7982, 0.9527, 0.0048], ["Ge", 0.5037, 0.7044, 0.9737], ["Ge", 0.7305, 0.4758, 0.0042], ["N", 0.1974, 0.4895, 0.5736], ["Ti", 0.182, 0.6547, 0.7383], ["Ti", 0.5957, 0.5324, 0.8011], ["O", 0.8387, 0.7596, 0.7553], ["Ti", 0.1062, 0.6027, 0.552], ["O", 0.7507, 0.7326, 0.589], ["N", 0.0119, 0.304, 0.9433], ["O", 0.5108, 0.4114, 0.773], ["Ti", 0.5533, 0.3491, 0.7154], ["O", 0.0035, 0.7078, 0.6437], ["O", 0.7294, 0.5291, 0.7698], ["O", 0.5749, 0.2902, 0.6508], ["N", 0.9484, 0.9208, 0.8004], ["O", 0.244, 0.9561, 0.9515], ["Ti", 0.0316, 0.5232, 0.8219], ["Ti", 0.8715, 0.7763, 0.8172], ["O", 0.9979, 0.5394, 0.9392], ["O", 0.4162, 0.5422, 0.6263], ["Ti", 0.1696, 0.8943, 0.5521], ["O", 0.4048, 0.4023, 0.7], ["O", 0.0718, 0.2258, 0.7444], ["O", 0.7545, 0.1129, 0.6636], ["Ti", 0.2515, 0.0426, 0.6293], ["O", 0.0651, 0.7904, 0.8651], ["O", 0.1864, 0.7372, 0.5816], ["O", 0.742, 0.0248, 0.8569], ["O", 0.2439, 0.9153, 0.8551], ["O", 0.4077, 0.0929, 0.644], ["Ti", 0.6276, 0.9429, 0.8171], ["O", 0.1323, 0.1228, 0.4872], ["Ti", 0.7514, 0.1099, 0.6044], ["O", 0.1519, 0.9908, 0.7722], ["O", 0.5507, 0.1092, 0.9715], ["O", 0.5743, 0.2941, 0.8852], ["N", 0.6013, 0.1158, 0.5776], ["O", 0.8541, 0.3837, 0.989], ["O", 0.1606, 0.541, 0.8671], ["Ti", 0.4651, 0.8354, 0.6471], ["Ti", 0.7467, 0.5026, 0.7106], ["Ti", 0.8392, 0.9372, 0.7458], ["N", 0.9921, 0.1901, 0.8292], ["O", 0.3853, 0.4294, 0.8771], ["Ti", 0.54, 0.0215, 0.7175], ["O", 0.9834, 0.137, 0.6624], ["Ti", 0.1188, 0.8553, 0.81], ["Ti", 0.8569, 0.4131, 0.9211], ["N", 0.2457, 0.0377, 0.5665], ["Ti", 0.9434, 0.7292, 0.7047], ["N", 0.8528, 0.9806, 0.5926], ["O", 0.9852, 0.4801, 0.5213], ["N", 0.67, 0.9855, 0.7583], ["N", 0.7487, 0.9831, 0.9483], ["N", 0.8737, 0.1049, 0.7455], ["Ti", 0.1684, 0.1899, 0.5589], ["N", 0.9497, 0.4233, 0.7814], ["Ti", 0.164, 0.7799, 0.6417], ["Ti", 0.8752, 0.6386, 0.6137], ["O", 0.9558, 0.707, 0.5623], ["N", 0.0296, 0.7901, 0.9474], ["N", 0.9611, 0.4201, 0.8676], ["O", 0.5054, 0.7724, 0.593], ["O", 0.7929, 0.3158, 0.5187], ["O", 0.2331, 0.4813, 0.9455], ["Ti", 0.3105, 0.5872, 0.8933], ["Ti", 0.9566, 0.9828, 0.6428], ["O", 0.5415, 0.0762, 0.8356], ["O", 0.477, 0.7202, 0.6872], ["Ti", 0.3977, 0.9977, 0.859], ["Ti", 0.1259, 0.2226, 0.6786], ["O", 0.4708, 0.8743, 0.8182], ["O", 0.4746, 0.9492, 0.9067], ["O", 0.6989, 0.7938, 0.8287], ["N", 0.6002, 0.5006, 0.6846], ["Ti", 0.5432, 0.4476, 0.6245], ["O", 0.8104, 0.5924, 0.9137], ["O", 0.8256, 0.6219, 0.6778], ["O", 0.2627, 0.7274, 0.9196], ["O", 0.3677, 0.6554, 0.8425], ["N", 0.839, 0.8032, 0.888], ["O", 0.1651, 0.4958, 0.776], ["O", 0.9879, 0.0457, 0.9084], ["Ti", 0.0508, 0.4169, 0.7331], ["Ti", 0.6789, 0.1923, 0.8598], ["Ti", 0.529, 0.4229, 0.9166], ["O", 0.8222, 0.2663, 0.6089], ["Ti", 0.4921, 0.1975, 0.6134], ["O", 0.3411, 0.5841, 0.7483], ["N", 0.7493, 0.3281, 0.7127], ["Ti", 0.5778, 0.9555, 0.9528], ["O", 0.3444, 0.1432, 0.8712], ["O", 0.014, 0.2481, 0.555], ["O", 0.7777, 0.8551, 0.5068], ["Ti", 0.3979, 0.582, 0.6846], ["N", 0.616, 0.6609, 0.501], ["O", 0.1185, 0.8027, 0.707], ["N", 0.0221, 0.9253, 0.5219], ["N", 0.8218, 0.2594, 0.8899], ["N", 0.9012, 0.8896, 0.691], ["Ti", 0.2457, 0.933, 0.7205], ["O", 0.989, 0.3503, 0.6795], ["O", 0.5746, 0.9375, 0.6687], ["O", 0.0692, 0.7132, 0.7839], ["N", 0.4401, 0.5782, 0.9413], ["O", 0.4415, 0.338, 0.5883], ["Ti", 0.6996, 0.6955, 0.8909], ["O", 0.2032, 0.3608, 0.7102], ["Ti", 0.7296, 0.1806, 0.7517], ["O", 0.6357, 0.1316, 0.4861], ["O", 0.0403, 0.581, 0.716], ["N", 0.4429, 0.3493, 0.9654], ["Ti", 0.8561, 0.2523, 0.6689], ["O", 0.1626, 0.2921, 0.881], ["Ti", 0.172, 0.852, 0.9123], ["O", 0.5629, 0.1825, 0.7284], ["N", 0.6192, 0.7644, 0.939], ["N", 0.1918, 0.2087, 0.6217], ["Ti", 0.8859, 0.3145, 0.8248], ["O", 0.5409, 0.6663, 0.7774], ["O", 0.2684, 0.7948, 0.7675], ["Ti", 0.3075, 0.2925, 0.8575], ["O", 0.9182, 0.6308, 0.839], ["O", 0.2465, 0.6418, 0.6774], ["Ti", 0.0224, 0.1056, 0.7777], ["N", 0.1005, 0.928, 0.621], ["O", 0.6324, 0.5257, 0.5854], ["Ti", 0.9067, 0.3607, 0.5571], ["Ti", 0.1006, 0.436, 0.9143], ["N", 0.4686, 0.8684, 0.9985], ["O", 0.2654, 0.8433, 0.5069], ["O", 0.6163, 0.5597, 0.8616], ["Ti", 0.3288, 0.4197, 0.5519], ["N", 0.2736, 0.2819, 0.5223], ["N", 0.1368, 0.6301, 0.4895], ["Ti", 0.9584, 0.6893, 0.9056], ["Ti", 0.8445, 0.9661, 0.8993], ["Ti", 0.9996, 0.199, 0.8929], ["O", 0.1952, 0.0724, 0.6931], ["O", 0.4241, 0.5075, 0.5161], ["Ti", 0.4074, 0.7362, 0.7952], ["N", 0.7263, 0.2549, 0.8064], ["O", 0.3025, 0.3036, 0.7974], ["O", 0.8975, 0.4908, 0.5992], ["N", 0.3028, 0.8798, 0.6591], ["Ti", 0.6148, 0.6772, 0.5662], ["Ti", 0.8874, 0.8556, 0.55], ["O", 0.6783, 0.4433, 0.9474], ["O", 0.3986, 0.9767, 0.7372], ["Ti", 0.3085, 0.4127, 0.7542]]}, "definitions": "The barrier for holes is the channel's valence edge less the insulator's, and that for electrons is the insulator's conduction edge less the channel's. By our own rule, the glass's valence edge passes over one filled level for every 20 anions, which in oxides usually puts it 0.2 to 0.7 eV under the highest, and with nitrogen can put it further. Its conduction edge passes over up to as many empty levels that are spread over fewer than ten atoms.", "run_times": ["r²SCAN and HSE06 on the channel's crystal in our DFT code (8 atoms): 44 s on 16 vCPUs (Intel Xeon).", "melt, quench and vibrations of the glass with PET-MAD, 6 runs (107 atoms): 1,959 to 2,448 s each on 4 vCPUs (AMD EPYC).", "r²SCAN relaxation of the glass in our DFT code, 6 runs (107 atoms): 174 to 356 s each on 16 vCPUs (AMD EPYC).", "levels of the glass in our DFT code, once with HSE06 and twice with dielectric-dependent PBE0, 6 runs (107 atoms): 289 to 565 s each on 16 vCPUs (AMD EPYC).", "melt and quench of the insulator on the channel with PET-MAD, 10 runs (236 atoms): 527 to 1,369 s each on 16 vCPUs (AMD EPYC, Intel Xeon).", "r²SCAN relaxation of the stack in our DFT code, 10 runs (236 atoms): 321 to 758 s each on 16 vCPUs (AMD EPYC, Intel Xeon)."]}